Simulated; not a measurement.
{"formula": "Bi2GeSe4", "space_group": "R3m", "property": "band gap", "method": {"name": "HSE06, without phonons or spin–orbit coupling, but for the values that name the coupling", "program": "dft", "known_error": "In our tests on 56 compounds of Tl, Pb or Bi, HSE06 without spin–orbit coupling missed the measured gap by 0.5 eV on average, and was usually too wide."}, "notes": ["The change that spin–orbit coupling makes to the gap is from HSE06 made self-consistent with it.", "In our tests on 16 gaps under 4 eV, HSE06 with the coupling was 0.2 eV narrower than measured on average, and it can be 1 eV narrower in an ionic crystal.", "Coordinates of k are in the reciprocal axes of the conventional cell."], "caution": "Some of these results are doubtful; see the notes after them.", "structure": {"cell": {"a": 4.068, "c": 39.996}, "sites": [["Bi", "3a", 0, 0, 0], ["Bi", "3a", 0, 0, 0.4317], ["Ge", "3a", 0, 0, 0.5709], ["Se", "3a", 0, 0, 0.1378], ["Se", "3a", 0, 0, 0.2927], ["Se", "3a", 0, 0, 0.7147], ["Se", "3a", 0, 0, 0.8736]], "relaxed_in": "r²SCAN+rVV10", "starting_structure": "a calculated one, made by putting other elements into a structure from the Materials Project or the Crystallography Open Database and relaxing it with the learned potential PET-OMat"}, "values": {"band_gap_eV": 0.46, "gap_type": "direct", "valence_top_at": "zone-boundary point k = (0, 0, 1.5)", "conduction_bottom_at": "zone-boundary point k = (0, 0, 1.5)", "least_direct_gap_eV": 0.46, "band_gap_with_spin_orbit_eV": 0.0}, "ground_state": {"method": "r²SCAN+rVV10", "program": "dft", "energy_above_hull_meV_per_atom": 47, "band_gap_eV": 0.33, "band_gap_with_spin_orbit_eV": 0.0, "magnetic_order": "none"}, "notes_on_the_results": {"notes": ["The valence bands are as high at a point near k = (0, 0.09, 0.44), to within 0.01 eV.", "With the coupling, any gap is under 0.05 eV.", "The remaining notes are on the crystal's structure and ground state.", "Another structure of this formula, one built by analogy with a form of PbBi₂Se₄, in space group R-3m, lies 20 meV per atom below the crystal."]}, "run_times": {"this_property": ["HSE06 single point with band energies (7 atoms, 100 k-points, bands at 4 k-points): 53 s on 16 vCPUs (AMD EPYC).", "HSE06+SOC single point with band energies (7 atoms, 100 k-points, bands at 3 k-points): 4.0 min on 32 vCPUs (Intel Xeon).", "Together these used 2.4 vCPU-hours."]}}